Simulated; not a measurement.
{"formula": "Ge3Si2O(PO4)6", "space_group": "P-31c", "property": "Seebeck coefficient against doping and temperature", "of": {"carriers": "holes"}, "method": {"name": "Boltzmann equation at a constant relaxation time, on HSE06's bands without spin–orbit coupling, as our own script fitted them to its levels and r²SCAN's", "program": "The DFT code and BoltzTraP2 26.3.1", "known_error": "In our only tests with gaps over 1 eV in r²SCAN, on three oxides and TiCoSb, whose gaps reach 2.2 eV, it fell short of all 14 measured coefficients, typically by a third. Those tests were with spin–orbit coupling. Our checks add no k-points between the lines that a note describes, so a value can occasionally be off by several times what they show, above all where many bands cross near an edge, as in a supercell."}, "notes": ["Each mass is that of one parabolic band with as many holes and the same conductivity or Seebeck coefficient.", "The values without an axis are for grains of all orientations side by side.", "While one sign of carrier conducts, the coefficient depends on how the relaxation time changes with energy, and not on its length. The second set of values has scattering in proportion to the density of states, which in doped crystals missed measurements by more, nearly always falling short, and sometimes had the wrong sign.", "The highest power factor is sought among the dopings of 10¹⁷ to 10²¹ per cm³ that give the coefficient the carriers' own sign, and leave the Fermi level within 0.5 eV of the gap.", "Doping only moves the Fermi level in the static crystal's bands, which is crude at 10²¹ per cm³. Phonon drag and polarons are left out, and whether the crystal can be so doped or so heated isn't calculated.", "The remaining notes are on the crystal's structure and ground state.", "The gap in r²SCAN is typically 20 to 30% too narrow, by our tests."], "caution": "Some of these results are doubtful; see the notes after them.", "values": {"net_doping_per_cm3": [1e+18, 1e+19, 1e+20, 1e+21], "seebeck_coefficient_microvolt_per_K": {"300 K": [747, 549, 351, null], "600 K": [801, 602, 404, 205], "900 K": [829, 631, 432, 233]}, "seebeck_coefficient_with_scattering_by_density_of_states_microvolt_per_K": {"300 K": [726, 527, 331, null], "600 K": [802, 604, 406, 212], "900 K": [843, 644, 446, 250]}, "seebeck_coefficient_by_axis_microvolt_per_K": {"a": {"300 K": [736, 537, 339, 143], "600 K": [782, 583, 385, 184], "900 K": [804, 605, 406, 205]}, "c": {"300 K": [null, null, null, null], "600 K": [null, null, null, null], "900 K": [null, null, null, null]}}, "conductivity_over_relaxation_time_1e18_per_ohm_m_s": {"300 K": [null, null, null, null], "600 K": [null, null, null, null], "900 K": [null, null, null, null]}, "conductivity_over_relaxation_time_by_axis_1e18_per_ohm_m_s": {"a": {"300 K": [0.002, 0.02, 0.2, 1.7], "600 K": [0.0013, 0.013, 0.13, 1.2], "900 K": [0.00099, 0.0099, 0.098, 0.9]}, "c": {"300 K": [null, null, null, null], "600 K": [null, null, null, null], "900 K": [null, null, null, null]}}, "fermi_level_below_the_valence_band_top_eV": {"300 K": [-0.17, -0.11, -0.05, 0.02], "600 K": [-0.39, -0.27, -0.15, -0.02], "900 K": [-0.62, -0.44, -0.26, -0.07]}, "conductivity_mass_in_electron_masses": {"300 K": [null, null, null, null], "600 K": [null, null, null, null], "900 K": [null, null, null, null]}, "seebeck_mass_in_electron_masses": {"300 K": [7.1, 7.1, 7.1, null], "600 K": [5.4, 5.4, 5.4, 5.0], "900 K": [4.5, 4.5, 4.5, 4.2]}, "highest_power_factor_over_relaxation_time_1e10_W_per_m_K2_s": {"300 K": null, "600 K": null, "900 K": null}, "doping_at_that_power_factor_per_cm3": {"300 K": null, "600 K": null, "900 K": null}, "seebeck_coefficient_at_that_power_factor_microvolt_per_K": {"300 K": null, "600 K": null, "900 K": null}, "gap_of_these_bands_eV": 6.62}, "structure": {"cell": {"a": 7.98, "c": 16.496}, "sites": [["Ge", "2c", "1/3", "2/3", 0.25], ["Ge", "4f", "1/3", "2/3", 0.5241], ["Si", "4e", 0, 0, 0.1531], ["P", "12i", 0.0475, 0.3855, 0.3922], ["O", "2a", 0, 0, 0.25], ["O", "12i", 0.0463, 0.207, 0.8828], ["O", "12i", 0.1155, 0.5405, 0.9105], ["O", "12i", 0.1373, 0.4717, 0.311], ["O", "12i", 0.1988, 0.4445, 0.4592]], "relaxed_in": "r²SCAN", "starting_structure": "a measured one from the Crystallography Open Database"}, "ground_state": {"method": "r²SCAN", "program": "dft", "energy_above_hull_meV_per_atom": 0, "magnetic_order": "none"}, "notes_on_the_results": {"notes": ["The holes are so heavy that they may hop rather than move in bands, which the calculation assumes.", "The bands are r²SCAN's, corrected by a fit to HSE06's own levels at 33 k-points. Near the edges the fit misses a point that is left out of it by about 1 meV, on average.", "The bands have a gap of 6.62 eV, against a gap of 5.36 eV in r²SCAN.", "These bands leave out spin–orbit coupling, which in so large a cell could need more than the 108 GiB of memory that we gave a run. It would change the coefficient wherever it splits or moves a band's edge. In the DFT code's r²SCAN, the bands have a gap of 5.36 eV with it, and a gap of 5.36 eV without.", "The sums count the calculated bands' states within 1.2 eV of the band edges, with BoltzTraP2's limit on the Fermi function's argument (fd._FD_XMAX) set to 60. For the second set, our script finds the mean squared velocity at each energy in bins of 0.005 meV, on up to eight randomly shifted k-meshes.", "BoltzTraP2 interpolated the bands from 121 k-points that symmetry leaves distinct, and misses further points near the edges by about 1 meV. The crystal's lattice planes lie up to 16.5 Å apart, so each k-point near a band edge was put on a line of 12 across the zone, at right angles to those planes. As a check, the sums were repeated with lines of half as many, and with a Fourier series that is smoother from one line to the next, each time with other random shifts. That changes the given tables of Seebeck coefficients and conductivities by 5% or less, with a coefficient's size taken as at least 86 μV/K and at most 500. Any that it changes by over 5%, or doesn't give, is null, as is an axis's coefficient wherever its conductivity is. So is any mass or power factor that rests on one, or itself changes by over 10%, or whose best doping isn't settled."]}, "run_times": {"this_property": ["r²SCAN single point with band energies, 4 runs (72 atoms, 12 k-points): from 18 s (bands at 3 k-points) to 78 s (bands at 39 k-points) on 16 vCPUs (Intel Xeon), summing to 2.6 min.", "Gaussian-process model of a hybrid's correction to the bands, 3 runs: 1 s each on 4 vCPUs (Intel Xeon), summing to 3 s.", "HSE06 single point with band energies, 5 runs (72 atoms, 9 k-points, bands at 6 k-points, light settings): 40 to 82 s each on 32 vCPUs, summing to 5.8 min.", "r²SCAN single point with band energies, 2 runs (72 atoms, 12 k-points, bands at 44 k-points): 1.8 to 1.9 min each on 16 vCPUs (Intel Xeon).", "BoltzTraP2, band interpolation and Boltzmann transport, 3 runs (72 atoms, 32 bands): from 30 s (88 irreducible k-points) to 36 s (121 irreducible k-points) on 4 vCPUs (AMD EPYC), summing to 98 s.", "Together these used 4.9 vCPU-hours."]}}